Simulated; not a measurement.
{"formula": "EuMnO3", "space_group": "Pnma", "property": "orbital make-up of the electronic states", "method": {"name": "r²SCAN+U (U = 1.7 eV on Mn), with Löwdin's projections of the states", "program": "our DFT code", "known_error": "In our tests on eleven compounds of Cr to Ni, VASP's U, which acts on other orbitals than our DFT code's, gave the d states 1 to 9 points more of the valence edge, in one made the lowest empty state another band's, and moved the d states' centre up by up to 0.4 eV and the anion's p down by up to 0.6 in the five where those were compared, while another choice of orbitals often changes a share by 10 to 60% of itself."}, "notes": ["Our DFT code projects the states on free atoms' orbitals, made orthogonal by Löwdin's method, and our own script averages over energy, so counts and shares are approximate.", "A shell's centre is the mean energy of the middle 80% of its filled states, over all its element's atoms, and its marks are the means around their 10% and 90% points. Its count includes its share of the bonds, so a formally empty shell has one too.", "What a shell has below the lowest energy that is counted, as in the 2s bands of N, O and F, is left out, so its count can be short.", "Energies are from the Fermi level, and states are counted down to −12 eV. A shell may have gaps between its marks, so its centre is a mean and needn't be a level. Weight in a distant band can pull a mark far out, and the centre too.", "The U lowers the filled states of the shell that it acts on and raises the empty ones, so these figures depend on its size.", "Densities of states are of both spins, and are converged to about 5%, except beside narrow peaks and in dips. Those at the Fermi level are averaged over about 0.1 eV, so beside a steep edge they take in its tail.", "The rest of the states lies in shells that aren't named, such as most elements' outer s, or in no orbital, as between the atoms. Most metals' empty p shells aren't projected on, so their neighbours' counts and shares take in part of that weight.", "The d shell of Eu is wide enough to take in part of the neighbours' states, so its weight in the filled states and at the Fermi level can be too high.", "These states are calculated without spin–orbit coupling, which would split Eu 4f.", "The remaining notes are on the crystal's structure and ground state.", "r²SCAN can make the volume of a compound of divalent Eu 5% too small. It also binds trivalent Eu too weakly, by about 0.6 eV for each Eu atom beyond its usual error, in our test against measurement.", "r²SCAN+U can choose the wrong magnetic order, or give one to a crystal that really has none."], "caution": "The crystal's structure or ground state is in some doubt; see the notes after the results.", "structure": {"cell": {"a": 5.463, "b": 7.689, "c": 5.417}, "sites": [["Eu", "4c", 0.037, 0.25, 0.4944], ["Mn", "4a", 0, 0, 0], ["O", "4c", 0.4858, 0.25, 0.5696], ["O", "8d", 0.2091, 0.5359, 0.71]], "relaxed_in": "r²SCAN+U (U = 1.7 eV on Mn)", "starting_structure": "a measured one from the Crystallography Open Database"}, "values": {"filled_shells": {"Eu 5d": {"electrons_per_atom": 1.0, "centre_eV": -4.27, "lower_mark_eV": -6.3, "upper_mark_eV": -2.3}, "Eu 4f": {"electrons_per_atom": 6.4, "centre_eV": -0.96, "lower_mark_eV": -1.6, "upper_mark_eV": -0.5}, "Mn 3d": {"electrons_per_atom": 4.9, "centre_eV": -4.54, "lower_mark_eV": -6.5, "upper_mark_eV": -1.6}, "O 2p": {"electrons_per_atom": 4.9, "centre_eV": -3.91, "lower_mark_eV": -6.2, "upper_mark_eV": -2.1}}, "states_at_the_fermi_level_per_eV_per_atom": 0.91, "mean_states_per_eV_per_atom_in_ranges_from_the_fermi_level": {"−1.5 to 0 eV": 0.94, "−0.3 to 0 eV": 0.38, "0 to 0.3 eV": 0.51, "0 to 1.5 eV": 0.19}, "shares_at_the_fermi_level_percent": {"Eu 4f": 82, "O 2p": 10, "Mn 3d": 6, "Eu 5d": 1, "the rest": 2}, "states_at_the_fermi_level_per_eV_per_atom_of_its_element": {"Eu 5d": 0.027, "Eu 4f": 3.7, "Mn 3d": 0.26, "O 2p": 0.15}}, "ground_state": {"method": "r²SCAN+U", "program": "our DFT code", "energy_above_hull_meV_per_atom": 0, "magnetic_order": "ferromagnetic"}, "notes_on_the_results": {"notes": ["Within 1.5 eV of the Fermi level the density of states, per eV and atom and averaged over about 0.1 eV, is highest (2.25) at −0.70 eV. It stays above half of that from −0.83 to −0.53 eV. Within 1.5 eV of the Fermi level it is lowest (0.073) at +0.70 eV.", "The remaining notes are on the crystal's structure and ground state.", "Its cell's a ends 7% shorter than in the measured structure from which it began, which is beyond the usual error.", "Its Eu has a moment of about 6 μB, which marks it as trivalent, or nearly so. The real trivalent ion has no moment in its ground state, since its orbital moment, which is left out here, cancels its spin. r²SCAN+U also puts its one empty majority-spin 4f level at or just above the Fermi level, which closes any real gap or makes it far too narrow.", "The electrons with a U may settle in several states, and this is the lowest that a search found in this cell.", "r²SCAN puts europium's filled 4f states too high, which often closes a gap, and then makes its magnetic order unreliable. In that functional the crystal's electrons nearly fill whole bands, so the real one may well be a semiconductor."]}, "run_times": {"this_property": ["Our DFT code, r²SCAN+U single point with density of states (20 atoms, 245 k-points, 1,296-point k-mesh for the density of states, spin-polarised): 2.5 min on 16 vCPUs (AMD EPYC)."]}}